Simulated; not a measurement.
{"formula": "MgV4S8", "space_group": "F-43m", "property": "lattice thermal conductivity", "of": {"temperature_K": 600}, "method": {"name": "the phonons' Boltzmann equation with three-phonon, four-phonon and isotope scattering but none by spins, and wave-like tunnelling between branches, on forces from r²SCAN", "program": "The DFT code, phono3py 4.13 and FourPhonon 1.3, with our own scripts for the force constants", "known_error": "In our test of r²SCAN near 300 K on 44 crystals that are bonded in three dimensions, it lay typically 13% above single crystals' measured values and 50% above polycrystals', and one in ten was off by a factor of 2. None of those was a metal or a magnet, or held hydrogen."}, "notes": ["The crystal is taken as perfectly ordered, and any mixing of its elements on one kind of site, as in a solid solution, would usually lower the conductivity, and greatly if their masses differ widely.", "The conductivity is a mean over directions, for the perfect lattice as it is at 0 K, whether or not that survives to this temperature.", "The force constants were fitted to the forces in 60 randomly displaced supercells, with Born charges found by perturbation theory with PBEsol+U, on the crystal as relaxed in that, with a U of 2.4 eV on V.", "The forces are those of the ferromagnetic state that was calculated, at 0 K. Heat that the spins carry is left out, and so is their scattering of phonons. That scattering would lower the lattice's part, above all where the spins are disordered. In our test at 300 K, MnF₂, MnO and MnTe, and NiO and Fe₂O₃ with a U, came out at 0.7 to 1.4 times their measured conductivities, but Cr₂O₃ at 3.4 times.", "The strongest bonds set the cubic forces' share, which says little of a loosely held atom.", "The carriers' medians are weighted by the heat that each mode carries, and that of the free path needn't be the product of the other two. These medians follow whichever modes still carry the heat, so more scattering can raise them.", "Branches are counted from the lowest at each wavevector.", "The phonons' mesh has 729 wavevectors, and a listed mode's share of the heat is that of all its equivalent wavevectors together. The modes nearest Γ also stand for the longer waves that the mesh misses, so their shares, and those of the lowest frequencies, depend on the mesh.", "Tunnelling between branches is in the conductivity, and is left out of the shares of the heat and of the medians.", "An element's sites are numbered in the order in which the structure lists them.", "The heat capacity and the diffusivity too are the vibrations' alone.", "Wavevectors q are in the reciprocal axes of the conventional cell.", "The remaining notes are on the crystal's structure and ground state.", "r²SCAN can choose the wrong magnetic order, or give one to a crystal that really has none."], "caution": "The crystal's structure or ground state is in some doubt; see the notes after the results.", "values": {"conductivity_W_per_m_K": 4.5, "isotopically_pure_conductivity_W_per_m_K": 4.5, "conductivity_in_100_nm_grains_W_per_m_K": 2.9, "frequency_below_which_heat_is_carried_in_100_nm_grains_cm-1": {"50%": 71, "90%": 115}, "percent_of_heat_by_the_lowest_three_branches_in_100_nm_grains": 90, "lattice_thermal_diffusivity_mm2_per_s": 2.1, "isochoric_heat_capacity_MJ_per_m3_K": 2.17, "heat_carriers": {"median_free_path_nm": 47, "median_speed_km_per_s": 3.2, "median_lifetime_ps": 11, "percent_of_heat_capacity_that_carries_half_the_heat": 0.68}, "frequency_below_which_heat_is_carried_cm-1": {"50%": 57, "90%": 101}, "percent_of_heat_by_frequency_cm-1": {"0 to 40": 19, "40 to 60": 33, "60 to 80": 22, "80 to 100": 15, "100 to 120": 5, "120 to 140": 2, "over 140": 4}, "percent_of_heat_by_branch": {"1": 28, "2": 35, "3": 30, "4": 0, "5": 1, "6": 1, "7 to 39": 4}, "modes_that_carry_the_most_heat": [{"branch": 3, "at": "q = (1/9, 1/9, 1/9)", "equivalent_wavevectors": 8, "frequency_cm-1": 41, "speed_km_per_s": 6.2, "lifetime_ps": 34, "percent_of_heat": 10.4}, {"branch": 3, "at": "q = (1/3, 1/9, 1/9)", "equivalent_wavevectors": 24, "frequency_cm-1": 72, "speed_km_per_s": 5.3, "lifetime_ps": 9.2, "percent_of_heat": 4.4}, {"branch": 3, "at": "q = (2/9, 0, 0)", "equivalent_wavevectors": 6, "frequency_cm-1": 42, "speed_km_per_s": 5.5, "lifetime_ps": 24, "percent_of_heat": 4.1}, {"branch": 1, "at": "q = (1/3, 1/9, 1/9)", "equivalent_wavevectors": 24, "frequency_cm-1": 41, "speed_km_per_s": 3.5, "lifetime_ps": 20, "percent_of_heat": 4.1}, {"branch": 1, "at": "q = (1/9, 1/9, 1/9)", "equivalent_wavevectors": 8, "frequency_cm-1": 20, "speed_km_per_s": 3.1, "lifetime_ps": 52, "percent_of_heat": 3.9}, {"branch": 2, "at": "q = (1/9, 1/9, 1/9)", "equivalent_wavevectors": 8, "frequency_cm-1": 20, "speed_km_per_s": 3.1, "lifetime_ps": 52, "percent_of_heat": 3.9}, {"branch": 2, "at": "q = (1/3, 1/9, 1/9)", "equivalent_wavevectors": 24, "frequency_cm-1": 43, "speed_km_per_s": 3.3, "lifetime_ps": 22, "percent_of_heat": 3.9}, {"branch": 2, "at": "q = (2/9, 2/9, 0)", "equivalent_wavevectors": 12, "frequency_cm-1": 39, "speed_km_per_s": 3.7, "lifetime_ps": 26, "percent_of_heat": 3.2}], "heat_capacity_weighted_anharmonic_linewidth_percent_of_frequency": 2.3, "cubic_forces_at_classical_thermal_displacements_percent_of_harmonic": 23, "four_phonon_percent_of_heat_carrying_phonons_scattering": 5, "tunnelling_percent_of_conductivity": 5}, "structure": {"cell": {"a": 9.869}, "sites": [["Mg", "4a", 0, 0, 0], ["V", "16e", 0.3888, 0.3888, 0.3888], ["S", "16e", 0.1388, 0.1388, 0.1388], ["S", "16e", 0.6246, 0.6246, 0.6246]], "relaxed_in": "r²SCAN", "starting_structure": "a calculated one from the Materials Project"}, "ground_state": {"method": "r²SCAN", "program": "dft", "energy_above_hull_meV_per_atom": 11, "magnetic_order": "ferromagnetic"}, "notes_on_the_results": {"notes": ["The conductivity would be 6% higher without four-phonon scattering, and unchanged in the relaxation-time approximation.", "Our own correction for the longest sound waves, which phono3py's mesh samples poorly, gives 14% of the conductivity.", "The grains' walls are taken to scatter every phonon. The conductivity in grains includes 0.21 W/(m K) of tunnelling, which was calculated again with the walls' scattering added to the modes' widths.", "Tunnelling isn't calculated again for the mean values without four-phonon scattering and with one isotope of each element, but is held at 0.22 W/(m K).", "By the fitted force constants, the lowest optical mode at Γ is 120 cm⁻¹, with 54% of its kinetic energy on V and 46% on S (36% on S2); and the lowest mode of the waves that double the cell, at L, is 68 cm⁻¹, moving the atoms mostly across the wavevector, with 52% of its kinetic energy on S (28% on S2 and 24% on S1) and 45% on V. A mode can be low because its atoms are heavy, so these shares needn't show which atom is held most loosely.", "A separate calculation of its harmonic spectrum, by frozen waves, found no imaginary mode at its own wavevectors.", "The remaining notes are on the crystal's structure and ground state.", "Learned potentials relaxed some other structures of this formula and put them higher, and DFT didn't calculate them, so one may still be lower.", "Without a U, the gap in r²SCAN of a compound with moments on an open d shell can be several times too narrow."]}, "run_times": {"this_property": ["Drawing of randomly displaced supercells: 1 s on 4 vCPUs (Intel Xeon).", "r²SCAN single point, 64 runs (spin-polarised): from 12 s (52 atoms, 2×2×2 k-mesh) to 82 s (65 atoms, 9 k-points) on 16 vCPUs, summing to 37 min.", "PBEsol+U single point, 5 runs (13 atoms, spin-polarised): from 7 s (3×3×3 k-mesh, light settings) to 20 s (6×6×6 k-mesh) on 4 vCPUs (Intel Xeon), summing to 56 s.", "PBEsol+U search for the lowest filling of the orbitals, 2 runs (13 atoms, 16 k-points, spin-polarised, light settings): 5 to 6 s each on 4 vCPUs (Intel Xeon).", "PBEsol+U relaxation (13 atoms, 5×5×5 k-mesh, spin-polarised, 6 steps): 26 s on 4 vCPUs (Intel Xeon).", "PBEsol+U single point with band energies, 2 runs (13 atoms, 6×6×6 k-mesh, spin-polarised): 36 s (bands at 22 k-points) and 37 s (bands at 30 k-points) on 4 vCPUs (Intel Xeon).", "PBEsol+U DFPT permittivity and Born charges with their ground state (13 atoms, 5×5×5 k-mesh, further k-points of its own for the field's response, spin-polarised): 31 s on 16 vCPUs (Intel Xeon).", "phono3py and FourPhonon, phonon Boltzmann transport with three-phonon scattering and randomly sampled four-phonon processes, after a fit of force constants to given forces (13 atoms, 729 three-phonon q-points): 68 s on 16 vCPUs (AMD EPYC).", "Together these used 10 vCPU-hours."]}}